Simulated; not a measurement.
{"formula": "Hf2SbAs", "space_group": "P6_3/mmc", "property": "orbital make-up of the electronic states", "method": {"name": "r²SCAN, with Löwdin's projections of the states", "program": "our DFT code", "known_error": "In our tests on 61 crystals, our DFT code and VASP agreed within 0.05 eV on a centre and 1 point on a share nine times in ten, but another choice of orbitals often changes a share by 10 to 60% of itself, and typically moves a centre by 0.1 eV, or by 0.3 for an early metal's d and 0.7 for a metal's p."}, "notes": ["Our DFT code projects the states on free atoms' orbitals, made orthogonal by Löwdin's method, and our own script averages over energy, so counts and shares are approximate.", "A shell's centre is the mean energy of the middle 80% of its filled states, over all its element's atoms, and its marks are the means around their 10% and 90% points. Its count includes its share of the bonds, so a formally empty shell has one too.", "Energies are from the Fermi level, and states are counted down to −17 eV. A shell may have gaps between its marks, so its centre is a mean and needn't be a level. Weight in a distant band can pull a mark far out, and the centre too.", "Densities of states are of both spins, and are converged to about 5%, except beside narrow peaks and in dips. Those at the Fermi level are averaged over about 0.1 eV, so beside a steep edge they take in its tail.", "The rest of the states lies in shells that aren't named, such as most elements' outer s, or in no orbital, as between the atoms. Most metals' empty p shells aren't projected on, so their neighbours' counts and shares take in part of that weight.", "These states are calculated without spin–orbit coupling, which would split Hf 5d and Sb 5p."], "values": {"filled_shells": {"Hf 5d": {"electrons_per_atom": 3.2, "centre_eV": -3.1, "lower_mark_eV": null, "upper_mark_eV": -0.6}, "Sb 5s": {"electrons_per_atom": 1.5, "centre_eV": -10.16, "lower_mark_eV": -10.9, "upper_mark_eV": -7.9}, "Sb 5p": {"electrons_per_atom": 3.7, "centre_eV": -3.36, "lower_mark_eV": -5.6, "upper_mark_eV": -1.6}, "As 4s": {"electrons_per_atom": 1.4, "centre_eV": -12.47, "lower_mark_eV": -13.3, "upper_mark_eV": -10.5}, "As 4p": {"electrons_per_atom": 3.7, "centre_eV": -4.5, "lower_mark_eV": -6.2, "upper_mark_eV": -3.0}}, "states_at_the_fermi_level_per_eV_per_atom": 0.23, "mean_states_per_eV_per_atom_in_ranges_from_the_fermi_level": {"−1.5 to 0 eV": 0.38, "−0.3 to 0 eV": 0.22, "0 to 0.3 eV": 0.24, "0 to 1.5 eV": 0.47}, "shares_at_the_fermi_level_percent": {"Hf 5d": 89, "Sb 5p": 3, "As 4p": 2, "the rest": 4}, "states_at_the_fermi_level_per_eV_per_atom_of_its_element": {"Hf 5d": 0.42, "Sb 5s": 0.005, "Sb 5p": 0.032, "As 4s": 0.001, "As 4p": 0.021}}, "structure": {"cell": {"a": 3.903, "c": 13.131}, "sites": [["Hf", "4f", "1/3", "2/3", 0.6075], ["Sb", "2c", "1/3", "2/3", 0.25], ["As", "2a", 0, 0, 0]], "relaxed_in": "r²SCAN", "starting_structure": "a calculated one from the Alexandria database"}, "ground_state": {"method": "r²SCAN", "program": "our DFT code", "energy_above_hull_meV_per_atom": 0, "magnetic_order": "none"}, "notes_on_the_results": {"notes": ["Part of Hf 5d lies far down, among the s bands, which pull its lower mark down to −8.4 eV, so that isn't given as a value.", "Within 1.5 eV of the Fermi level the density of states, per eV and atom and averaged over about 0.1 eV, is highest (0.96) at the upper end of that range. Within 1.5 eV of the Fermi level it is lowest (0.20) at −0.10 eV."]}, "run_times": {"this_property": ["Our DFT code, r²SCAN single point with density of states (8 atoms, 363 k-points, 1,805-point k-mesh for the density of states): 41 s on 4 vCPUs (AMD EPYC)."]}}